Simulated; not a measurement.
{"formula": "Ca2GaGeN", "space_group": "P2_1/m", "property": "Bader charges", "method": {"name": "r²SCAN, with Bader's analysis of the density", "program": "our DFT code", "known_error": "In our tests on over 100 crystals, our DFT code's and VASP's mean charges of an element differed by 0.01 e in the median, and by about 0.3 e at most, in perchlorates, where our DFT code's match a calculation with all the electrons."}, "notes": ["A Bader charge is not an oxidation state: in a salt it's usually smaller, and in an alloy it also counts how the atoms share the space.", "Our own script averages the atoms' charges, and gives any maximum of the density on a bond between two like atoms of a non-metal or metalloid to those atoms."], "caution": "The crystal's structure or ground state is in some doubt; see the notes after the results.", "structure": {"cell": {"a": 6.644, "b": 3.91, "c": 8.175, "beta": 108.13}, "sites": [["Ca", "2e", 0.1799, 0.25, 0.3725], ["Ca", "2e", 0.1942, 0.25, 0.9673], ["Ga", "2e", 0.5327, 0.25, 0.7516], ["Ge", "2e", 0.6879, 0.25, 0.3017], ["N", "2e", 0.8307, 0.25, 0.8303]], "relaxed_in": "r²SCAN", "starting_structure": "a calculated one, made by putting other elements into a structure from the Materials Project or the Crystallography Open Database and relaxing it with the learned potential PET-OMat"}, "values": {"mean_charges_e": {"Ca": 1.44, "Ga": 0.3, "Ge": -1.34, "N": -1.84}, "mean_basin_volumes_Å3": {"Ca": 14.0, "Ga": 18.7, "Ge": 35.2, "N": 19.0}}, "ground_state": {"method": "r²SCAN", "program": "our DFT code", "energy_above_hull_meV_per_atom": 0, "magnetic_order": "none"}, "notes_on_the_results": {"notes": ["The remaining notes are on the crystal's structure and ground state.", "In r²SCAN, a gap as narrow as this crystal's is often half the real one, or less."]}, "run_times": {"this_property": ["Our DFT code, r²SCAN single point with Bader charges (10 atoms, 192 k-points): 24 s on 4 vCPUs (AMD EPYC)."]}}